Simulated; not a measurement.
{"formula": "Na2SnBr5", "space_group": "Cmcm", "property": "Mössbauer parameters", "of": {"nucleus": "119Sn"}, "method": {"name": "r²SCAN+rVV10", "program": "dft", "known_error": "In our tests its isomer shifts missed 27 measured ones by 0.12 mm/s on average, and its splittings were typically a quarter off, and too large for tin(II)."}, "notes": ["The parameters are for atoms at rest. Velocities are for the γ ray of 23.87 keV. The splitting has the sign of eQVzz, for the excited level's tabulated quadrupole moment Q of −132 mb (Stone, IAEA, INDC(NDS)-0833, 2021).", "The isomer shift is against CaSnO₃ or SnO₂, from the density at the nucleus by a straight line that is fitted to the measured shifts of 27 sites. How well it ranks similar crystals hasn't been tested.", "Spin–orbit coupling is left out, which can move the gradients at and beside Sn. In our tests it moved some heavy elements' by next to nothing, and Bi's in Bi₂Se₃ by over half."], "caution": "The crystal's structure or ground state is in some doubt; see the notes after the results.", "structure": {"cell": {"a": 5.638, "b": 13.753, "c": 13.652}, "sites": [["Na", "8f", 0, 0.1631, 0.0643], ["Sn", "4c", 0, 0.813, 0.25], ["Br", "4c", 0, 0.2912, 0.25], ["Br", "8f", 0, 0.0499, 0.6134], ["Br", "8f", 0, 0.3236, 0.5926]], "relaxed_in": "r²SCAN+rVV10", "starting_structure": "a calculated one from the Alexandria database"}, "values": {"sites": {"Sn": {"isomer_shift_mm_per_s": 2.7, "quadrupole_splitting_mm_per_s": -0.89, "Vzz_1e21_V_per_m2": 10.8, "asymmetry": 0.02, "Vzz_axis": "along a (towards a neighbouring Br)"}}}, "ground_state": {"method": "r²SCAN+rVV10", "program": "dft", "energy_above_hull_meV_per_atom": 94, "magnetic_order": "none"}, "notes_on_the_results": {"notes": ["By Löwdin's projections, Sn's valence shell holds 1.57 s and 1.70 p electrons, of which the p orbital along the axis of Vzz holds 0.53 electrons, and the two across it 0.58 each on average. These counts move charge from anions to cations, so they compare only between sites with like neighbours, and to about 0.03 electron. In our tests an imbalance of under 0.2 electron followed the gradient poorly. In a few test crystals an s electron was worth about +3.6 mm/s of shift, and a p electron −0.4.", "The remaining notes are on the crystal's structure and ground state.", "In our runs, under 1% of the halogen-rich crystals that began from a measured structure were metals without moments. So the real crystal may distort, split its valences or take moments, and have a gap, though HSE06 seldom opened one in such a metal's own structure."]}, "run_times": {"this_property": ["r²SCAN+rVV10 single point with electric field gradients, 2 runs (16 atoms): 8 s (180 k-points) and 26 s (384 k-points) on 16 vCPUs.", "r²SCAN+rVV10 single point (16 atoms, 180 k-points): 25 s on 16 vCPUs (Intel Xeon).", "Together these used 16 vCPU-minutes."]}}